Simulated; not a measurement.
{"formula": "BiSb3Te6", "space_group": "R-3m", "property": "lattice thermal conductivity", "of": {"temperature_K": 300}, "method": {"name": "the phonons' Boltzmann equation with three-phonon, four-phonon and isotope scattering, and wave-like tunnelling between branches, on forces from r²SCAN+rVV10", "program": "The DFT code, phono3py 4.13 and FourPhonon 1.3, with our own scripts for the force constants", "known_error": "Our test against measurement left out runs that failed such a check."}, "notes": ["The conductivity is the ordered model's. Scattering by disorder is left out, so the disordered alloy's may be several times lower, above all where it mixes unlike masses.", "Wavevectors q are in the reciprocal axes of the conventional cell.", "The vibrations are calculated without spin–orbit coupling, which can shift them with such heavy atoms.", "The remaining notes are on the crystal's structure and ground state.", "The ground state's band edges weren't searched for again with spin–orbit coupling, so its gap with that may be too wide. The ground state's two gaps alone don't show whether spin–orbit coupling has inverted the bands.", "Without spin–orbit coupling, the gap in r²SCAN+rVV10 of a compound of Pb, Bi or Po can be far wider than the real one, as it is in PbTe and Bi₂Te₃.", "With spin–orbit coupling a gap in r²SCAN+rVV10 is usually too narrow, unless the bands are inverted, so it needn't be nearer the real one than the gap without."], "caution": "Some of these results are doubtful; see the notes after them.", "values": {"conductivity_W_per_m_K": null}, "structure": {"cell": {"a": 8.628, "c": 31.106}, "sites": [["Bi", "6c", 0, 0, 0.3984], ["Sb", "18h", 0.1659, 0.8341, 0.9363], ["Te", "3a", 0, 0, 0], ["Te", "6c", 0, 0, 0.2162], ["Te", "9e", 0.5, 0, 0], ["Te", "18h", 0.1621, 0.8379, 0.1192]], "relaxed_in": "r²SCAN+rVV10", "starting_structure": "an ordered model of a disordered alloy, made by putting other elements into a structure from the Materials Project or the Crystallography Open Database and relaxing it with the learned potential PET-OMat"}, "ground_state": {"method": "r²SCAN+rVV10", "program": "dft", "energy_above_hull_meV_per_atom": 0, "magnetic_order": "none"}, "notes_on_the_results": {"notes": ["The conductivity isn't settled, since much of the heat would pass by tunnelling between modes, which this method overestimates in a crystal of weakly bound layers, chains or molecules.", "The solution itself came to 1.24 W/(m K), as a mean over directions. That and the figures below may be far off, and count as no values. The force constants were fitted to the forces in 70 randomly displaced supercells, with Born charges found by perturbation theory with r²SCAN.", "By direction, the solution came to 1.58 W/(m K) in the plane of a and b, and 0.56 along c. Across weak bonds the value is the least sure: in three layered crystals, other random supercells moved it by 11 to 24%, and the ratio of the best direction to the worst by up to 37%.", "The heat capacity is 1.22 MJ/(m³ K). In displacements as large as classical thermal motion's, the cubic forces are 21% of the harmonic ones. The strongest bonds set that figure, which says little of a loosely held atom. Over all the modes, most of which carry little heat, the phonons' widths are on average 3.4% of their frequencies. Four-phonon collisions make 7% of the scattering of those that carry the heat.", "Half of the heat is carried by phonons below 22 cm⁻¹, and nine tenths below 81, in a spectrum that reaches 167. Half is carried by free paths of over 27 nm, in modes that hold 1.0% of the heat capacity. Half is carried by phonons that are faster than 1.4 km/s, and half by those that live longer than 19 ps. These medians follow whichever modes still carry the heat, so more scattering can raise them. Those figures are of the mean over directions. In the worst one, half of the heat is carried by modes that hold 0.09% of the heat capacity, and the carriers' velocities have a median component that way of 1.1 km/s, and their lifetimes a median of 53 ps. In the best, those are 0.79%, 1.1 km/s and 16 ps.", "By frequency, in steps of 20 cm⁻¹ from zero, the shares of the heat are 42, 35, 7, 5, 3 and 3%, with 4% above 120. By branch, counted from the lowest at each wavevector, the first 6 carry 29, 22, 24, 1, 1 and 0%, and the other 54 together 22%.", "These are the 8 modes with the largest shares of the heat on this mesh of 441 wavevectors, each with its number of equivalent wavevectors, its frequency, speed and lifetime, and their joint share: branch 3 at q = (1/7, 0, 0), ×6, 20 cm⁻¹, 3.0 km/s, 32 ps, 5.1%; branch 3 at q = (0, 1/7, 1/3), ×6, 20 cm⁻¹, 2.7 km/s, 41 ps, 4.2%; branch 3 at q = (0, 0, 1/3), ×2, 8 cm⁻¹, 2.1 km/s, 230 ps, 3.2%; branch 1 at q = (1/7, 0, 0), ×6, 10 cm⁻¹, 1.8 km/s, 55 ps, 3.2%; branch 2 at q = (1/7, 0, 0), ×6, 11 cm⁻¹, 1.8 km/s, 46 ps, 2.6%; branch 2 at q = (1/7, 0, 1/3), ×6, 10 cm⁻¹, 1.5 km/s, 81 ps, 2.6%; branch 1 at q = (1/7, 0, 1/3), ×6, 10 cm⁻¹, 1.3 km/s, 100 ps, 2.5%; branch 3 at q = (1/7, 0, 1/3), ×6, 22 cm⁻¹, 2.6 km/s, 24 ps, 2.4%. The modes nearest Γ also stand for the longer waves that the mesh misses, so their shares, and those of the lowest frequencies, depend on the mesh.", "It would be 7% higher without four-phonon scattering, the same with one isotope of each element, and the same by relaxation times, which treat every collision as resisting the flow. Tunnelling between modes gives 20% of it, or 0.25 W/(m K), which is left out of the shares of the heat above. Tunnelling isn't calculated again for any figure in grains, with one isotope or without four-phonon scattering. Our own correction for the longest sound waves, which phono3py's mesh samples poorly, gives 10% of the conductivity. In grains of 100 nm, whose walls scatter every phonon, it is 0.94 W/(m K), or 76% as much.", "A separate calculation of its harmonic spectrum, by frozen waves, found no imaginary mode at its own wavevectors."]}, "run_times": {"this_property": ["Drawing of randomly displaced supercells: 2 s on 4 vCPUs (Intel Xeon).", "r²SCAN+rVV10 single point, 74 runs: from 44 s (60 atoms, 12 k-points) to 3.7 min (100 atoms, 18 k-points) on 16 vCPUs, summing to 1.9 h.", "r²SCAN DFPT permittivity and Born charges with their ground state (20 atoms, 108 k-points, 108-point k-mesh for the density and further k-points of its own for the field's response): 7.5 min on 16 vCPUs (AMD EPYC).", "phono3py and FourPhonon, phonon Boltzmann transport with three-phonon scattering and randomly sampled four-phonon processes, after a fit of force constants to given forces (20 atoms, 441 three-phonon q-points): 7.8 min on 16 vCPUs (Intel Xeon).", "Together these used 34 vCPU-hours."]}}